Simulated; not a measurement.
{"formula": "EuFeO3", "space_group": "Pnma", "property": "magnetic ordering temperature, exchange couplings and magnons", "method": {"name": "r²SCAN+U (U = 5.4 eV on Eu and 2.5 eV on Fe) linear response, with a classical Monte Carlo", "program": "The DFT code and UppASD 6.0.2", "known_error": "Our tests had too few crystals with such spins to give its error."}, "notes": ["The spins are turned slightly, with all the electrons free to relax, and the energy is mapped on E = −Σ J e·e over pairs of unit vectors, so a positive J favours parallel spins.", "The response is on a k-mesh of 90 points, with 212 empty bands and a smearing of 0.05 eV.", "The Curie–Weiss temperature is much rougher than an ordering temperature, and can have the wrong sign where couplings compete.", "With a U the couplings and magnons may still be too strong. Classical spins order too low, which can hide that in the temperature.", "The remaining notes are on the crystal's structure and ground state.", "r²SCAN puts Eu's filled 4f levels too high, which narrows the gap of a compound of divalent Eu or closes it, and its volume can be 5% too small. It also binds trivalent Eu too weakly, by about 0.6 eV for each Eu atom beyond its usual error, in our test against measurement.", "Beside the open 4f shell of trivalent Ce, Eu or Yb, the gap in r²SCAN+U usually opens at the 4f levels, and was 4 to 8 times too narrow in our tests on five oxides.", "r²SCAN+U can choose the wrong magnetic order, or give one to a crystal that really has none."], "caution": "Some of these results are doubtful; see the notes after them.", "values": {"curie_temperature_K": null}, "structure": {"cell": {"a": 5.565, "b": 7.716, "c": 5.412}, "sites": [["Eu", "4c", 0.0502, 0.25, 0.493], ["Fe", "4a", 0, 0, 0], ["O", "4c", 0.472, 0.25, 0.5895], ["O", "8d", 0.1944, 0.5448, 0.6938]], "relaxed_in": "r²SCAN+U (U = 2.5 eV on Fe)", "starting_structure": "a measured one from the Crystallography Open Database"}, "ground_state": {"method": "r²SCAN+U", "program": "dft", "energy_above_hull_meV_per_atom": 0, "magnetic_order": "ferrimagnetic"}, "notes_on_the_results": {"notes": ["None of the figures below is given as a value, since its Eu has the moment of the trivalent ion, whose real orbital moment cancels its spin, so that the real crystal may lack the model's spins on Eu.", "In this calculation it is an insulator. Its spins are Eu 6.00 and Fe 4.79 μB, with what they induce around them.", "The chief couplings in meV, each with the first atom's number of such neighbours and how their spins lie: Eu–Fe −1.7 (2 at 3.16 Å, half opposed), −0.7 (2 at 3.30 Å, half opposed), +0.24 (1 at 3.37 Å, parallel), −0.04 (1 at 3.37 Å, opposed), +0.9 (2 at 3.62 Å, half opposed); Eu–Eu +0.05 (2 at 3.83 Å, parallel); Fe–Fe −31.0 (2 at 3.86 Å, opposed), −30.1 (4 at 3.88 Å, opposed).", "All of one atom's couplings add up to: Eu +1.10, Fe +192 meV. In such a sum each counts as positive where it favours this order. The model fades them out between 7 and 14 Å, and each sum is of the faded ones, though the chief couplings are given whole. In the model, parallel spins lie 93 meV per spin above this order, with the structure held.", "This order isn't quite stable in the model, but cooling it in UppASD finds nothing that is lower by a thousandth of its energy.", "In a classical Monte Carlo (UppASD) it orders at 531 K, against 738 K in mean field. The Curie–Weiss temperature is −271 K for these classical spins. In a ferrimagnet the Curie–Weiss temperature describes only the susceptibility far above the transition, and says little about the transition itself. But the spins that order there have next to no net moment, which lies on others that would order lower, so that is no Curie temperature.", "Magnons, by UppASD's linear spin-wave theory without anisotropy: their band is 84 meV wide, and the long waves' energy doesn't go as the square of their wavevector, so no stiffness is given for them.", "With the same couplings, quantum spins that all had one S would have mean-field and Curie–Weiss temperatures (S + 1)/S times as large as these classical ones. But the model's moments differ in size, and if the real spins do too, no such factor holds.", "The remaining notes are on the crystal's structure and ground state.", "Its Eu has a moment of about 6 μB, which marks it as trivalent, or nearly so. The real trivalent ion has no moment in its ground state, since its orbital moment, which is left out here, cancels its spin. r²SCAN+U also puts its one empty majority-spin 4f level at or just above the Fermi level, which closes any real gap or makes it far too narrow."]}, "run_times": {"this_property": ["r²SCAN+U single point (20 atoms, 72 k-points, spin-polarised, light settings): 12 s on 16 vCPUs (AMD EPYC).", "r²SCAN+U single point with exchange couplings (20 atoms, 90 k-points, spin-polarised): 13 min on 16 vCPUs (AMD EPYC).", "UppASD, classical Heisenberg Monte Carlo temperature scan with the model's ground state and spin waves (8 spins and 1,560 couplings per cell, supercells of some thousands of spins): 39 s on 16 vCPUs (AMD EPYC).", "Together these used 3.7 vCPU-hours."]}}